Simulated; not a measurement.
{"formula": "La2Zn2Ga", "space_group": "C2/m", "property": "orbital make-up of the electronic states", "method": {"name": "r²SCAN, with Löwdin's projections of the states", "program": "our DFT code", "known_error": "In our tests on 61 crystals, our DFT code and VASP agreed within 0.05 eV on a centre and 1 point on a share nine times in ten, but another choice of orbitals often changes a share by 10 to 60% of itself, and typically moves a centre by 0.1 eV, or by 0.3 for an early metal's d and 0.7 for a metal's p."}, "notes": ["Our DFT code projects the states on free atoms' orbitals, made orthogonal by Löwdin's method, and our own script averages over energy, so counts and shares are approximate.", "A shell's centre is the mean energy of the middle 80% of its filled states, over all its element's atoms, and its marks are the means around their 10% and 90% points. Its count includes its share of the bonds, so a formally empty shell has one too.", "In our tests against measurement (in arXiv:1505.05245 and arXiv:2007.11150), r²SCAN put the d states of Zn and Cd 1.6 to 3.2 eV too high.", "Energies are from the Fermi level, and states are counted down to −12 eV, or −17 for La 5d, Zn 3d, Ga 4s and Ga 4p. A shell may have gaps between its marks, so its centre is a mean and needn't be a level. Weight in a distant band can pull a mark far out, and the centre too.", "Densities of states are of both spins, and are converged to about 5%, except beside narrow peaks and in dips. Those at the Fermi level are averaged over about 0.1 eV, so beside a steep edge they take in its tail.", "The rest of the states lies in shells that aren't named, such as most elements' outer s, or in no orbital, as between the atoms. Most metals' empty p shells aren't projected on, so their neighbours' counts and shares take in part of that weight.", "The d shell of La is wide enough to take in part of the neighbours' states, so its weight in the filled states and at the Fermi level can be too high.", "The f shell of La is empty in the free atom, so its count is mixed in from other states, and its weight in the filled states and at the Fermi level depends much on the projection."], "caution": "The crystal's structure or ground state is in some doubt; see the notes after the results.", "values": {"filled_shells": {"La 5d": {"electrons_per_atom": 2.5, "centre_eV": -1.7, "lower_mark_eV": -5.6, "upper_mark_eV": -0.2}, "La 4f": {"electrons_per_atom": 0.2, "centre_eV": -1.06, "lower_mark_eV": -4.1, "upper_mark_eV": -0.1}, "Zn 3d": {"electrons_per_atom": 9.9, "centre_eV": -7.23, "lower_mark_eV": -7.5, "upper_mark_eV": -6.9}, "Ga 4s": {"electrons_per_atom": 1.3, "centre_eV": -6.17, "lower_mark_eV": -7.7, "upper_mark_eV": -2.9}, "Ga 4p": {"electrons_per_atom": 2.7, "centre_eV": -1.76, "lower_mark_eV": -4.8, "upper_mark_eV": -0.4}}, "states_at_the_fermi_level_per_eV_per_atom": 0.7, "mean_states_per_eV_per_atom_in_ranges_from_the_fermi_level": {"−1.5 to 0 eV": 0.76, "−0.3 to 0 eV": 0.74, "0 to 0.3 eV": 0.65, "0 to 1.5 eV": 0.65}, "shares_at_the_fermi_level_percent": {"La 5d": 60, "Ga 4p": 13, "La 4f": 6, "Zn 3d": 1, "Ga 4s": 1, "the rest": 19}, "states_at_the_fermi_level_per_eV_per_atom_of_its_element": {"La 5d": 1.06, "La 4f": 0.11, "Zn 3d": 0.012, "Ga 4s": 0.022, "Ga 4p": 0.45}}, "structure": {"cell": {"a": 11.113, "b": 4.617, "c": 10.246, "beta": 114.2}, "sites": [["La", "4i", 0.0834, 0, 0.3656], ["La", "4i", 0.1861, 0, 0.0552], ["Zn", "4i", 0.3911, 0, 0.3832], ["Zn", "4i", 0.4832, 0, 0.8665], ["Ga", "4i", 0.2313, 0, 0.7131]], "relaxed_in": "r²SCAN", "starting_structure": "a calculated one from the Alexandria database"}, "ground_state": {"method": "r²SCAN", "program": "our DFT code", "energy_above_hull_meV_per_atom": 57, "magnetic_order": "ferromagnetic", "kind_of_order_is_decided_in_this_method": false}, "notes_on_the_results": {"notes": ["Within 1.5 eV of the Fermi level the density of states, per eV and atom and averaged over about 0.1 eV, is highest (1.06) at the upper end of that range. Within 1.5 eV of the Fermi level it is lowest (0.51) at +1.05 eV.", "The remaining notes are on the crystal's structure and ground state.", "Started from a learned potential's guess instead, DFT relaxes the crystal into another form, with space group C2/m and 24.47 Å³ per atom, which is 23 meV per atom lower.", "Another structure of this formula, one from Alexandria in space group C2/m too but with its atoms arranged differently, lies 23 meV per atom below the crystal.", "The magnetic order is undecided, since the lowest states are too close to rank with confidence. DFT often gives a metal weak moments that the real one lacks, so this one's may not be real."]}, "run_times": {"this_property": ["Our DFT code, r²SCAN single point with density of states (10 atoms, 9×9×9 k-mesh, 16×16×16 k-mesh for the density of states, spin-polarised): 8.4 min on 16 vCPUs (Intel Xeon)."]}}